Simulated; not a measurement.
{"formula": "Ti2Ag", "space_group": "Cmcm", "property": "electric field gradients and quadrupole couplings", "method": {"name": "r²SCAN", "program": "dft", "known_error": "In our tests on 74 crystals, none a known magnet or with a U, 83 quadrupole couplings lay typically 10% from the measured ones, but small ones can be far off, and in four salts with nearly degenerate d orbitals Fe's Mössbauer splittings were mostly 1.6 to 3 times too large."}, "notes": ["The gradients are for atoms at rest. Vzz is the tensor's principal value of largest size. A coupling is the size of eQVzz/h, for the isotope's tabulated quadrupole moment Q (Stone, IAEA, INDC(NDS)-0833, 2021). A site's number counts its element's sites in the structure's order.", "The gradients are those of the magnetic state, whose order, uneven filling of the orbitals or slight distortion can give a site a gradient or an asymmetry that the structure's symmetry forbids. Where it makes a site's atoms differ, the largest is given. An NQR line leaves out the hyperfine field of that order, which would split it.", "The remaining notes are on the crystal's structure and ground state.", "r²SCAN can give a metal moments that are too large, or that the real one lacks, and can choose the wrong order."], "caution": "Some of these results are doubtful; see the notes after them.", "structure": {"cell": {"a": 2.835, "b": 15.311, "c": 4.748}, "sites": [["Ti", "4c", 0, 0.1166, 0.25], ["Ti", "4c", 0, 0.7787, 0.25], ["Ag", "4c", 0, 0.4479, 0.25]], "relaxed_in": "r²SCAN", "starting_structure": "a calculated one from the Open Quantum Materials Database"}, "values": {"sites": {"Ti1": {"Vzz_1e21_V_per_m2": -1.53, "asymmetry": 0.74, "Vzz_axis": "along b", "isotope": "49Ti", "quadrupole_coupling_size_MHz": 9.15, "highest_NQR_line_MHz": 1.85}, "Ti2": {"Vzz_1e21_V_per_m2": -1.75, "asymmetry": 0.81, "Vzz_axis": "along c", "isotope": "49Ti", "quadrupole_coupling_size_MHz": 10.4, "highest_NQR_line_MHz": 2.08}, "Ag": {"Vzz_1e21_V_per_m2": 2.43, "asymmetry": 0.12}}}, "ground_state": {"method": "r²SCAN", "program": "dft", "energy_above_hull_meV_per_atom": 63, "magnetic_order": "antiferromagnetic"}, "notes_on_the_results": {"notes": ["At Ag, a coarser mesh of k-points may change the gradient by up to a quarter, or by 0.04 × 10²¹ V/m² where it is small.", "Where the asymmetry is near 1, Vzz's sign and axis say little.", "The remaining notes are on the crystal's structure and ground state.", "The crystal lies 63 meV per atom above another structure of this formula, one from the Materials Project in space group I4/mmm."]}, "run_times": {"this_property": ["r²SCAN single point with electric field gradients, 2 runs (12 atoms, spin-polarised): 26 s (486 k-points) and 68 s (864 k-points) on 16 vCPUs."]}}